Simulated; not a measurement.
{"formula": "ZrSe3", "space_group": "P2_1/m", "property": "pair of antisites", "of": {"defect": "Se and Zr on each other's sites", "ends_as": "another defect, in which an exchanged atom lies far from the site that it was given", "charge": 0}, "method": {"name": "r²SCAN+rVV10 supercell, relaxed in a fixed cell", "program": "dft", "known_error": "It wasn't checked against measurement; in seven tests a larger cell changed it by up to 0.34 eV, and may change it by more where the two atoms aren't neighbours or leave their sites."}, "notes": ["Two nearby atoms of unlike elements, from among Se and Zr, were exchanged in a supercell of 64 atoms that repeats every 12.1 Å, and all atoms were relaxed in the fixed cell.", "Only the neutral defect was calculated, though in a crystal with a gap a charged one may cost less.", "An element's sites are numbered in the order in which the structure lists them."], "caution": "Some of these results are doubtful; see the notes after them.", "values": {"energy_to_exchange_two_nearby_atoms_eV": 3.56}, "structure": {"cell": {"a": 5.438, "b": 3.762, "c": 9.494, "beta": 97.56}, "sites": [["Zr", "2e", 0.2144, 0.25, 0.3435], ["Se", "2e", 0.0446, 0.25, 0.8267], ["Se", "2e", 0.6141, 0.25, 0.8326], ["Se", "2e", 0.737, 0.25, 0.4456]], "relaxed_in": "r²SCAN+rVV10", "starting_structure": "a measured one from the Crystallography Open Database"}, "ground_state": {"method": "r²SCAN+rVV10", "program": "dft", "energy_above_hull_meV_per_atom": 0, "magnetic_order": "none"}, "notes_on_the_results": {"notes": ["The cheapest pair is Se1–Zr (2.74 Å), whose exchange takes 3.56 eV.", "The exchanged Zr ends 1.8 Å from the site that it was given, so the energy is that of what the swap turns into, and not of a plain pair of antisites. The distances that shorten by 0.4 Å or more, to under 3.6 Å, are 1 Se–Zr from 3.09 to 2.60 Å, 1 Se–Zr from 3.53 to 2.63 Å, 1 Se–Zr from 3.76 to 2.70 Å, 1 Se–Zr from 3.98 to 3.07 Å, 1 Se–Se from 3.09 to 2.51 Å, 1 Se–Zr from 4.87 to 3.15 Å and 1 more, which may include new bonds. Besides, 1 Zr and 1 Se move by 1.3 to 1.8 Å.", "The crystal's gap in r²SCAN+rVV10 is 0.61 eV, and the swap leaves no level deep in it, and no free electrons or holes. Its filled levels lie up to about 0.1 eV above the valence band.", "A learned potential (PET-OMat) gave DFT its first guesses. It also pushed the atoms around this pair to look for other minima, and the lowest that it reached in that way led DFT to a higher form. Also relaxed: Se2–Zr (2.76 Å), 0.16 eV higher; Se1–Zr (2.74 Å) from a pushed guess, 0.71 eV higher; Se3–Zr (2.88 Å), 2.50 eV higher; Se3–Zr (4.74 Å), 2.95 eV higher; Se3–Zr (2.73 Å), 3.43 eV higher. The relaxation kept any symmetry that the pair has, which may be all that stops its atoms from going back.", "The remaining notes are on the crystal's structure and ground state.", "At its size, the gap in r²SCAN+rVV10 is typically 20 to 40% too narrow, by our tests, and can be under half the real one."]}, "run_times": {"this_property": ["The learned potential PET-OMat, relaxations of a supercell with an antisite pair, 2 runs (64 atoms): 47 s (4 defect positions) and 51 s (1 defect position) on 16 vCPUs.", "r²SCAN+rVV10 relaxation in a fixed cell, 8 runs (64 atoms, 2×2×2 k-mesh): from 51 s (6 steps) to 4.7 min (23 steps) on 16 vCPUs (AMD EPYC), summing to 18 min.", "r²SCAN+rVV10 single point, 14 runs (64 atoms): from 56 s to 3.0 min (both of those: 2×2×2 k-mesh, spin-polarised) on 16 vCPUs (AMD EPYC), summing to 22 min.", "r²SCAN+rVV10 single point, 2 runs (8 atoms): 8 s (64 k-points) and 16 s (216 k-points) on 4 vCPUs (AMD EPYC).", "Together these used 11 vCPU-hours.", "Its runs, timed or not, include those on the perfect crystal."]}}